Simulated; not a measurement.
{"formula": "K3YbV2O8", "space_group": "P-3m1", "property": "a calculation that gave no result", "of": {"calculation": "harmonic phonons", "settings": {"functional": "r2SCAN", "listed": true}}, "method": {"name": "harmonic phonons, for the crystal as relaxed in r²SCAN", "program": "dft"}, "notes": ["The remaining notes are on the crystal's structure and ground state.", "r²SCAN binds trivalent Yb too weakly, by about 0.6 eV for each Yb atom beyond its usual error, and divalent YbCl₂ by 0.4, in our tests against measurement. It also puts Yb's filled 4f levels too high, which narrows the gap of a compound of divalent Yb or closes it.", "Beside the open 4f shell of trivalent Ce, Eu or Yb, the gap in r²SCAN usually opens at the 4f levels, and was 4 to 8 times too narrow in our tests on five oxides.", "r²SCAN can choose the wrong magnetic order, or give one to a crystal that really has none."], "caution": "Some of these results are doubtful; see the notes after them.", "structure": {"cell": {"a": 5.884, "c": 7.486}, "sites": [["K", "1a", 0, 0, 0], ["K", "2d", "1/3", "2/3", 0.3182], ["Yb", "1b", 0, 0, 0.5], ["V", "2d", "1/3", "2/3", 0.7575], ["O", "2d", "1/3", "2/3", 0.9772], ["O", "6i", 0.1741, 0.8259, 0.6755]], "relaxed_in": "r²SCAN", "starting_structure": "a calculated one from the Materials Project"}, "ground_state": {"method": "r²SCAN", "program": "dft", "energy_above_hull_meV_per_atom": 0, "magnetic_order": "ferromagnetic", "kind_of_order_is_decided_in_this_method": false}, "notes_on_the_results": {"notes": ["The spectrum isn't settled, since in the runs for the forces the crystal didn't keep the energy or the gap with which it relaxed.", "The remaining notes are on the crystal's structure and ground state.", "The magnetic order is undecided, since the runs disagree on how the lowest states rank.", "The magnetic order is in doubt, since the runs that ranked the orders may have filled the orbitals differently.", "An earlier run with moments ended about 22 meV per atom below the ground state that is given, in a state of the electrons that the final runs didn't find again. So the crystal's energy is probably too high by about that, and the differences between its magnetic orders are in doubt."]}, "run_times": {"this_calculation": ["r²SCAN single point (14 atoms, 144 k-points, spin-polarised): 91 s on 4 vCPUs (AMD EPYC)."]}}